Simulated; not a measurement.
{"molecule": "CuF(NH2)", "what": "How amidofluorocopper ionises, takes up an electron and breaks into ions, in the gas", "formula": "H2CuFN", "ligands": {"NH2": "amido"}, "about": "Each species is calculated as one molecule in vacuum, in its lowest form found. Molecules are chosen to fill series, and some have never been made.", "series": ["The ions of MF(NH2), in the gas", "The ions of Cu(NH2)X, in the gas", "The ions of CuFX, in the gas", "The ions of CuF₂₋ₙ(NH2)ₙ, in the gas", "Ions by the loss of F from MF(NH2), in the gas", "Ions by the loss of X from Cu(NH2)X, in the gas", "Ions by the loss of F from CuFX, in the gas", "Ions by the loss of NH2 from MF(NH2), in the gas", "Ions by the loss of NH2 from Cu(NH2)X, in the gas", "Ions by the loss of X from CuFX, in the gas"], "method": {"program": "PySCF 2.15.1, with density fitting. Our own code converges most of its orbitals, by direct minimisation, moves the atoms, and does some of its sums in a faster order.", "structures": "Relaxed in ωB97X-D3(BJ) and def2-TZVP (def2-SVP on C and H past 12 atoms), with core potentials beyond Kr, and with diffuse s and p functions for an anion. Differences of its forces gave the harmonic vibrations. Hirshfeld's charges and spins rest on spherical, spin-restricted Hartree–Fock atoms in their ground configurations, with fractional fillings.", "search": "A neutral's shapes, conformers and spins were searched with the learned potential OrbMol-v2, and then with DFT. Each ion was relaxed in its likely spins, first in def2-SVP, from the neutral's structure, from forms that the potential proposed and, with up to 8 atoms, from stretched and bent ones. It's the lowest form that any start reached, even if its bonds changed. Other isomers weren't searched for, and may lie lower.", "energies": "Differences of single points on those structures, with all electrons and scalar relativity (X2C), in x2c-TZVPPall with diffuse s, p and d functions (on H, x2c-TZVPall with a diffuse s). Each electronic state is the lowest found in ωB97X-D3(BJ), and the other methods start from it. Open shells are unrestricted, and so is a singlet where that was found to lower it. The main method is ωB97M-V, whose VV10 term is added after convergence, and B2GP-PLYP is a double hybrid. Each species has the spin that is lowest in ωB97M-V, unless all three other functionals put another lower. PBE0, and r²SCAN more so, tend to spread a hole or an extra electron too widely, which makes such ions too stable. An anion counts only if it holds its electron, in ωB97M-V and at its own structure, since the energy of one that doesn't depends on the basis.", "CCSD(T)": "On BHandHLYP's determinant of the same state, in x2c-QZVPPall with diffuse s to f functions (on H, x2c-TZVPPall with diffuse s and p). The empty orbitals are cut to the natural ones with fillings over about 10⁻⁴, and MP2 adds the rest. The valence is correlated, with the outer core of groups 1 to 12 and the filled d shell of groups 13 and 14. It isn't extrapolated to a complete basis.", "shared_terms": "Every method's value includes the same spin–orbit shift, from two-component X2C with Boettger's screening, in a split-valence basis, with 30% exact and 70% non-collinear Slater exchange, whose spin part is scaled where a transition metal's spin would otherwise change. In tests that scaling itself lowered a state by up to 0.14 eV (2% of an ionisation energy), and which states had it isn't recorded. The shift can also miss much of a degenerate level's lowering, which matters most in small radicals of heavy metals. Adiabatic values and thresholds are for 0 K, with the same unscaled zero-point energies. Vertical ones have none. An affinity is positive where the anion lies below the neutral.", "neutrals_whose_search_was_refined_in_PBE0-D3(BJ)_in_dft": ["Cu(NH2)", "CuF", "NH2"]}, "checks_against_measurements": ["On 24 measured vertical ionisation energies of transition metals' compounds (d⁰ and d¹⁰ halides and oxides, metallocenes and two carbonyls), ωB97M-V is off by a mean of 0.22 eV (2.3%), which passes the limit of 5% that was set beforehand, as do its trends. It had no case like this one, so this counts as unchecked.", "On 23 measured adiabatic ionisation energies of transition metals' compounds (small oxides, carbonyls, Cp compounds and three monofluorides), ωB97M-V is off by a mean of 0.22 eV (2.9%), which passes the limit of 5% that was set beforehand, as do its trends. It had no case like this one, so this counts as unchecked.", "On 36 measured adiabatic electron affinities of transition metals' compounds (mostly oxides and carbonyls, with only two halides), ωB97M-V is off by a mean of 0.20 eV (9.8%), which passes the limit of 12% that was set beforehand, as do its trends. It had no case like this one, so this counts as unchecked.", "On 14 measured vertical detachment energies (two thirds of them of metal halides' closed-shell anions), ωB97M-V is off by a mean of 0.13 eV (2.7%), but that is too few to judge. It gave no value for 1 more. Its mean signed error is -2.0%, and its largest is 0.22 eV. Its differences between related molecules are 17% off, and 5 of the 5 that are clearly not zero have the right sign. The other methods' mean errors are PBE0-D3(BJ) 11.1% on 14, r²SCAN-D4 15.0% on 14, B2GP-PLYP-D3(BJ) 5.4% on 14, CCSD(T) 1.2% on 14.", "On 16 measured thresholds of dissociative ionisation (of halomethanes, three hydrides and three carbonyls), ωB97M-V is off by a mean of 0.25 eV (2.1%), which passes the limit of 3% that was set beforehand, as do its trends. It had no case like this one, so this counts as unchecked.", "Vertical affinities and the other thresholds have no check of their own."], "check_of_the_search": "120 of these molecules, of up to 25 atoms, were drawn at random and calculated again from other starts, with twice the search. Of 63 main-group ones, 59 kept their ionisation energies and adiabatic affinity within 0.05 eV (about 0.5% of an ionisation energy), and in 1 a value changed by over 0.2 eV or only one search found the ion. Of 57 with a transition metal, 54 kept their ionisation energies and adiabatic affinity within 0.05 eV (about 0.5% of an ionisation energy), and in none a value changed by over 0.2 eV or only one search found the ion.", "check_in_a_second_code": "Psi4 1.11 repeated ωB97M-V's single points for 56 small molecules drawn at random, from its own first guess and with no search for the electronic state. Of 99 adiabatic ionisation energies and affinities, 88 agree within 0.02 eV (about 0.2% of an ionisation energy, or 1% of an affinity), and 9 differ by over 0.1 eV. In 8 of those Psi4's total energies are the higher, as they would be if it stopped in a higher state. The median difference is 0.3 meV. ", "doubts": ["Some of these results are doubtful; see the notes after them."], "ionisation": {"vertical_ionisation_energy": {"eV": {"ωB97M-V": 10.07, "PBE0-D3(BJ)": 10.0, "r²SCAN-D4": 10.13, "B2GP-PLYP-D3(BJ)": 9.82, "CCSD(T)": 10.08}, "agreement": "They agree on its sign, and span 0.31 eV (3% of ωB97M-V's).", "of_which_eV": {"spin–orbit": -0.02}}, "adiabatic_ionisation_energy": {"eV": {"ωB97M-V": 9.86, "PBE0-D3(BJ)": 9.82, "r²SCAN-D4": 10.03, "B2GP-PLYP-D3(BJ)": 9.59, "CCSD(T)": 9.88}, "agreement": "They agree on its sign, and span 0.44 eV (4% of ωB97M-V's).", "of_which_eV": {"zero-point": -0.01, "spin–orbit": -0.01}}, "the_ion's_relaxation_from_the_neutral's_structure_in_ωB97M-V_eV": -0.21, "the_orbital_that_is_emptied_in_ωB97M-V": {"percent_on": {"Cu 3d": 65, "Cu 4s": 16, "F 2p": 13}, "rms_radius_Å": 1.1, "without_that_electron_it_is_a": "triplet"}}, "attachment": {"vertical_electron_affinity": {"eV": {"ωB97M-V": 2.2, "PBE0-D3(BJ)": 2.02, "r²SCAN-D4": 1.88, "B2GP-PLYP-D3(BJ)": 3.11, "CCSD(T)": 2.43}, "agreement": "They agree on its sign, and span 1.23 eV (56% of ωB97M-V's).", "of_which_eV": {"spin–orbit": 0.0}}, "adiabatic_electron_affinity": {"eV": {"ωB97M-V": 2.37, "PBE0-D3(BJ)": 2.17, "r²SCAN-D4": 2.02, "B2GP-PLYP-D3(BJ)": 3.24, "CCSD(T)": 2.53}, "agreement": "They agree on its sign, and span 1.22 eV (51% of ωB97M-V's).", "of_which_eV": {"zero-point": 0.03, "spin–orbit": 0.0}}, "anion's_vertical_detachment_energy": {"eV": {"ωB97M-V": 2.81, "PBE0-D3(BJ)": 2.62, "r²SCAN-D4": 2.5, "B2GP-PLYP-D3(BJ)": 3.68, "CCSD(T)": 3.14}, "agreement": "They agree on its sign, and span 1.18 eV (42% of ωB97M-V's).", "of_which_eV": {"spin–orbit": -0.01}}, "the_ion's_relaxation_from_the_neutral's_structure_in_ωB97M-V_eV": -0.14, "the_extra_electron's_orbital_in_the_relaxed_anion_in_ωB97M-V": {"percent_on": {"Cu 3d": 50, "N 2p": 35, "Cu 4s": 8}, "rms_radius_Å": 1.4, "without_that_electron_it_is_a": "doublet"}}, "breaking": {"a_threshold_is": "The least energy that an electron has to bring, for two parts at rest in their lowest forms. An ion can appear later than that, since no barrier or rate of breaking is calculated, and attachment happens only at the molecule's resonances, which aren't calculated either. A negative threshold means that the step gives out energy. To break a bond into neutrals or an ion pair, an electron usually has to excite the molecule first, which can take several eV more than the energy given. Only the breaks that are listed were calculated, and another, such as one within a ligand or the loss of H2 or HX, may need less.", "breaks": [{"parts": [{"species": "Cu(NH2)", "name": "amidocopper", "spins": {"Cu(NH2)": "singlet", "Cu(NH2)⁺": "doublet", "Cu(NH2)⁻": "doublet"}, "in_ωB97M-V_eV": {"adiabatic ionisation energy": 7.88, "adiabatic electron affinity": 0.62}}, {"species": "F", "name": "fluorine atom", "spins": {"F": "doublet", "F⁺": "triplet", "F⁻": "singlet"}, "in_ωB97M-V_eV": {"adiabatic ionisation energy": 17.43, "adiabatic electron affinity": 3.34}}], "thresholds": [{"bond dissociation energy at 0 K": "CuF(NH2) → Cu(NH2) + F", "eV": {"ωB97M-V": 4.22, "PBE0-D3(BJ)": 4.28, "r²SCAN-D4": 4.71, "B2GP-PLYP-D3(BJ)": 3.41, "CCSD(T)": 4.16}, "agreement": "They agree on its sign, and span 1.30 eV (31% of ωB97M-V's).", "of_which_eV": {"zero-point": -0.06, "spin–orbit": 0.0}}, {"dissociative ionisation": "e⁻ + CuF(NH2) → Cu(NH2)⁺ + F + 2 e⁻", "eV": {"ωB97M-V": 12.1, "PBE0-D3(BJ)": 12.13, "r²SCAN-D4": 12.63, "B2GP-PLYP-D3(BJ)": 11.37, "CCSD(T)": 12.11}, "agreement": "They agree on its sign, and span 1.26 eV (10% of ωB97M-V's).", "of_which_eV": {"zero-point": -0.08, "spin–orbit": 0.0}, "dissociation_energy_of_CuF(NH2)⁺_into_these_in_ωB97M-V_eV": 2.24}, {"dissociative ionisation": "e⁻ + CuF(NH2) → Cu(NH2) + F⁺ + 2 e⁻", "eV": {"ωB97M-V": 21.65, "PBE0-D3(BJ)": 21.71, "r²SCAN-D4": 22.23, "B2GP-PLYP-D3(BJ)": 20.78, "CCSD(T)": 21.49}, "agreement": "They agree on its sign, and span 1.45 eV (7% of ωB97M-V's).", "of_which_eV": {"zero-point": -0.06, "spin–orbit": 0.0}, "dissociation_energy_of_CuF(NH2)⁺_into_these_in_ωB97M-V_eV": 11.79}, {"dissociative attachment": "e⁻ + CuF(NH2) → Cu(NH2)⁻ + F", "eV": {"ωB97M-V": 3.6, "PBE0-D3(BJ)": 3.54, "r²SCAN-D4": 3.86, "B2GP-PLYP-D3(BJ)": 2.75, "CCSD(T)": 3.47}, "agreement": "They agree on its sign, and span 1.11 eV (31% of ωB97M-V's).", "of_which_eV": {"zero-point": -0.09, "spin–orbit": 0.0}, "dissociation_energy_of_CuF(NH2)⁻_into_these_in_ωB97M-V_eV": 5.97}, {"dissociative attachment": "e⁻ + CuF(NH2) → Cu(NH2) + F⁻", "eV": {"ωB97M-V": 0.89, "PBE0-D3(BJ)": 1.06, "r²SCAN-D4": 1.42, "B2GP-PLYP-D3(BJ)": 0.06, "CCSD(T)": 0.82}, "agreement": "They agree on its sign, and span 1.36 eV (153% of ωB97M-V's).", "of_which_eV": {"zero-point": -0.06, "spin–orbit": 0.0}, "dissociation_energy_of_CuF(NH2)⁻_into_these_in_ωB97M-V_eV": 3.25}, {"ion pair": "e⁻ + CuF(NH2) → Cu(NH2)⁺ + F⁻ + e⁻", "eV": {"ωB97M-V": 8.76, "PBE0-D3(BJ)": 8.91, "r²SCAN-D4": 9.34, "B2GP-PLYP-D3(BJ)": 8.01, "CCSD(T)": 8.77}, "agreement": "They agree on its sign, and span 1.33 eV (15% of ωB97M-V's).", "of_which_eV": {"zero-point": -0.08, "spin–orbit": 0.01}}]}, {"parts": [{"species": "CuF", "name": "copper monofluoride", "spins": {"CuF": "singlet", "CuF⁺": "doublet", "CuF⁻": "doublet"}, "in_ωB97M-V_eV": {"adiabatic ionisation energy": 10.36, "adiabatic electron affinity": 1.19}}, {"species": "NH2", "name": "amino radical", "spins": {"NH2": "doublet", "NH2⁺": "triplet", "NH2⁻": "singlet"}, "in_ωB97M-V_eV": {"adiabatic ionisation energy": 11.11, "adiabatic electron affinity": 0.67}}], "thresholds": [{"bond dissociation energy at 0 K": "CuF(NH2) → CuF + NH2", "eV": {"ωB97M-V": 2.58, "PBE0-D3(BJ)": 2.73, "r²SCAN-D4": 3.1, "B2GP-PLYP-D3(BJ)": 1.83, "CCSD(T)": 2.56}, "agreement": "They agree on its sign, and span 1.27 eV (49% of ωB97M-V's).", "of_which_eV": {"zero-point": -0.16, "spin–orbit": 0.01}}, {"dissociative ionisation": "e⁻ + CuF(NH2) → CuF⁺ + NH2 + 2 e⁻", "eV": {"ωB97M-V": 12.94, "PBE0-D3(BJ)": 13.0, "r²SCAN-D4": 13.37, "B2GP-PLYP-D3(BJ)": 12.79, "CCSD(T)": 13.1}, "agreement": "They agree on its sign, and span 0.58 eV (4% of ωB97M-V's).", "of_which_eV": {"zero-point": -0.15, "spin–orbit": -0.01}, "dissociation_energy_of_CuF(NH2)⁺_into_these_in_ωB97M-V_eV": 3.08}, {"dissociative ionisation": "e⁻ + CuF(NH2) → CuF + NH2⁺ + 2 e⁻", "eV": {"ωB97M-V": 13.69, "PBE0-D3(BJ)": 13.83, "r²SCAN-D4": 14.18, "B2GP-PLYP-D3(BJ)": 12.91, "CCSD(T)": 13.69}, "agreement": "They agree on its sign, and span 1.27 eV (9% of ωB97M-V's).", "of_which_eV": {"zero-point": -0.22, "spin–orbit": 0.01}, "dissociation_energy_of_CuF(NH2)⁺_into_these_in_ωB97M-V_eV": 3.82}, {"dissociative attachment": "e⁻ + CuF(NH2) → CuF⁻ + NH2", "eV": {"ωB97M-V": 1.38, "PBE0-D3(BJ)": 1.4, "r²SCAN-D4": 1.58, "B2GP-PLYP-D3(BJ)": 0.58, "CCSD(T)": 1.34}, "agreement": "They agree on its sign, and span 1.00 eV (72% of ωB97M-V's).", "of_which_eV": {"zero-point": -0.17, "spin–orbit": 0.0}, "dissociation_energy_of_CuF(NH2)⁻_into_these_in_ωB97M-V_eV": 3.75}, {"dissociative attachment": "e⁻ + CuF(NH2) → CuF + NH2⁻", "eV": {"ωB97M-V": 1.91, "PBE0-D3(BJ)": 2.19, "r²SCAN-D4": 2.56, "B2GP-PLYP-D3(BJ)": 1.18, "CCSD(T)": 1.84}, "agreement": "They agree on its sign, and span 1.38 eV (72% of ωB97M-V's).", "of_which_eV": {"zero-point": -0.17, "spin–orbit": 0.01}, "dissociation_energy_of_CuF(NH2)⁻_into_these_in_ωB97M-V_eV": 4.28}, {"ion pair": "e⁻ + CuF(NH2) → CuF⁺ + NH2⁻ + e⁻", "eV": {"ωB97M-V": 12.27, "PBE0-D3(BJ)": 12.46, "r²SCAN-D4": 12.84, "B2GP-PLYP-D3(BJ)": 12.14, "CCSD(T)": 12.38}, "agreement": "They agree on its sign, and span 0.70 eV (6% of ωB97M-V's).", "of_which_eV": {"zero-point": -0.17, "spin–orbit": -0.01}}]}], "notes": ["In ωB97M-V the lowest dissociative ionisation here is e⁻ + CuF(NH2) → Cu(NH2)⁺ + F + 2 e⁻, at 12.10 eV. It's the lowest in the other methods too.", "In ωB97M-V the lowest dissociative attachment here is e⁻ + CuF(NH2) → Cu(NH2) + F⁻, at 0.89 eV. It's the lowest in the other methods too."]}, "structures": [{"species": "CuF(NH2)", "spin": "doublet", "⟨S²⟩_in_ωB97M-V": 0.76, "starts_relaxed": {"by the learned potential": 24, "by DFT": 5}, "in_ωB97X-D3(BJ)": {"parts": [{"part": "Cu", "count": 1, "Hirshfeld_charge_e": 0.52, "Hirshfeld_spin": 0.45}, {"part": "F", "count": 1, "distances_Å": {"Cu–F": 1.752}, "Hirshfeld_charge_e": -0.45, "Hirshfeld_spin": 0.05}, {"part": "NH2", "count": 1, "distances_Å": {"Cu–N": 1.76}, "Hirshfeld_charge_e": -0.07, "Hirshfeld_spin": 0.5}], "angles_degrees": {"F–Cu–N": [180]}, "zero_point_energy_eV": 0.719, "harmonic_wavenumbers_cm⁻¹": "112 177 574 579 642 745 1578 3549 3639", "atoms_Å": "Cu 0.000 0.000 0.000; F 1.658 -0.278 -0.493; N -1.668 0.279 0.489; H -2.488 -0.051 -0.005; H -1.960 0.798 1.309"}}, {"species": "CuF(NH2)⁺", "spin": "triplet", "⟨S²⟩_in_ωB97M-V": 2.01, "spins_relaxed": ["singlet", "triplet", "quintet"], "electronic_energies_of_other_low_spins_over_this_one_eV": {"singlet": {"ωB97M-V": 0.03, "PBE0-D3(BJ)": 0.03, "r²SCAN-D4": 0.03, "B2GP-PLYP-D3(BJ)": 0.03, "note": "This is a mixture of spins (⟨S²⟩ is 1.01 in ωB97M-V), so the pure singlet's gap may differ much. It's probably about twice as large."}}, "starts_relaxed": {"by the learned potential": 54, "by DFT": 12}, "in_ωB97X-D3(BJ)": {"parts": [{"part": "Cu", "count": 1, "Hirshfeld_charge_e": 0.97, "Hirshfeld_spin": 0.86}, {"part": "F", "count": 1, "distances_Å": {"Cu–F": 1.689}, "Hirshfeld_charge_e": -0.31, "Hirshfeld_spin": 0.18}, {"part": "NH2", "count": 1, "distances_Å": {"Cu–N": 1.913}, "Hirshfeld_charge_e": 0.33, "Hirshfeld_spin": 0.95}], "angles_degrees": {"F–Cu–N": [180]}, "zero_point_energy_eV": 0.711, "harmonic_wavenumbers_cm⁻¹": "151 155 468 676 728 752 1566 3447 3532", "atoms_Å": "Cu 0.000 0.000 0.000; F 1.599 -0.261 -0.477; N -1.810 0.299 0.544; H -2.637 0.040 -0.001; H -2.094 0.746 1.420"}}, {"species": "CuF(NH2)⁻", "spin": "singlet", "spins_relaxed": ["singlet", "triplet"], "starts_relaxed": {"by the learned potential": 22, "by DFT": 6}, "in_ωB97X-D3(BJ)": {"parts": [{"part": "Cu", "count": 1, "Hirshfeld_charge_e": 0.08}, {"part": "F", "count": 1, "distances_Å": {"Cu–F": 1.837}, "Hirshfeld_charge_e": -0.56}, {"part": "NH2", "count": 1, "distances_Å": {"Cu–N": 1.864}, "Hirshfeld_charge_e": -0.52}], "angles_degrees": {"F–Cu–N": [177]}, "zero_point_energy_eV": 0.692, "harmonic_wavenumbers_cm⁻¹": "164 175 471 508 584 695 1557 3470 3544", "atoms_Å": "Cu 0.000 0.000 0.000; F 1.739 -0.411 -0.427; N -1.758 0.493 0.379; H -2.428 -0.215 0.087; H -1.919 0.608 1.377"}}], "notes_on_the_results": {"doubts": ["The double hybrid lies 0.90 eV outside the other functionals' range for the vertical electron affinity (and over 0.6 eV for the adiabatic electron affinity, the anion's vertical detachment energy and 10 thresholds). Either side may be wrong, as where one determinant describes a species badly.", "The singlet of CuF(NH2)⁺ lies too close to its triplet to be sure of its spin.", "In B2GP-PLYP-D3(BJ), CuF(NH2) at the anion's structure slid away from the electronic state that it started in."]}, "run_times": ["search over shapes, conformers and spins, with the learned potential OrbMol-v2 (5 atoms): 18 s on 4 vCPUs (AMD EPYC).", "ωB97X-D3(BJ) relaxations of a neutral species, with its vibrations, and its single points in four functionals and with spin–orbit coupling, and its ions at that structure, its Hartree–Fock orbitals and its dipole in small fields, in PySCF, 5 runs (1 to 5 atoms): 14 to 334 s each on 4 vCPUs (AMD EPYC, Intel Xeon).", "CCSD(T) in a quadruple-zeta basis, in PySCF, 6 runs (5 atoms): 49 to 373 s each on 16 vCPUs (AMD EPYC, Intel Xeon).", "search over the ions' shapes, conformers and spins, with the learned potential OrbMol-v2, 3 runs (3 to 5 atoms): 12 to 26 s each on 4 vCPUs (AMD EPYC).", "ωB97X-D3(BJ) relaxations of a cation, with its vibrations, and its single points in four functionals and with spin–orbit coupling, in PySCF, 5 runs (1 to 5 atoms): 10 to 553 s each on 4 vCPUs (AMD EPYC).", "ωB97X-D3(BJ) relaxations of an anion, with its vibrations, and its single points in four functionals and with spin–orbit coupling, in PySCF, 5 runs (1 to 5 atoms): 13 to 284 s each on 4 vCPUs (AMD EPYC).", "CCSD(T) in a quadruple-zeta basis, in PySCF, 6 runs (2 to 4 atoms): 59 to 165 s each on 8 vCPUs (AMD EPYC, Intel Xeon).", "CCSD(T) in a quadruple-zeta basis, in PySCF, 6 runs (1 to 3 atoms): 7 to 10 s each on 4 vCPUs (AMD EPYC)."]}